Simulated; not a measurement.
{"formula": "C12H8CdI2N2", "space_group": "C2/c", "property": "spin–orbit splittings at the band edges", "method": {"name": "r²SCAN with spin–orbit coupling", "program": "dft", "known_error": "In our tests on 11 semiconductors with no atom heavier than tellurium, r²SCAN's split-off energies were typically 5% under the measured ones (in Carrier and Wei, arXiv:cond-mat/0403409), while its gaps are usually too narrow, and its spin splittings have had only one test against measurement (Sakano et al., arXiv:1205.3005)."}, "notes": ["The bands, and so the gap, were made self-consistent with spin–orbit coupling, with no atom moved.", "The crystal has an inversion, which with time reversal keeps every level twofold, so no band's spins are split.", "Coordinates of k are in the reciprocal axes of the conventional cell.", "The remaining notes are on the crystal's structure and ground state.", "The gap in r²SCAN+rVV10 is typically 20 to 30% too narrow, by our tests.", "With spin–orbit coupling a gap in r²SCAN+rVV10 is usually too narrow, so it needn't be nearer the real one than the gap without."], "values": {"r²SCAN_gap_without_the_coupling_eV": 2.33, "r²SCAN_gap_with_the_coupling_eV": 2.16, "valence_top_at": "near k = (0.75, 0, 0.21)", "conduction_bottom_at": "zone-boundary point k = (1, 0, 0)", "valence_spin_splitting_meV": 0, "valence_spin_splitting_coefficient_α_eV_Å": 0, "conduction_spin_splitting_meV": 0, "conduction_spin_splitting_coefficient_α_eV_Å": 0}, "structure": {"cell": {"a": 16.298, "b": 11.088, "c": 7.598, "beta": 104.1}, "sites": [["N", "8f", 0.0722, 0.2444, 0.3888], ["H", "8f", 0.0675, 0.1682, 0.8654], ["H", "8f", 0.1656, 0.3325, 0.5728], ["H", "8f", 0.1853, 0.0541, 0.0671], ["H", "8f", 0.2439, 0.144, 0.6936], ["Cd", "4e", 0, 0.4182, 0.25], ["C", "8f", 0.0373, 0.0839, 0.8138], ["C", "8f", 0.0387, 0.138, 0.3204], ["C", "8f", 0.0769, 0.0264, 0.3839], ["C", "8f", 0.1426, 0.2446, 0.5199], ["C", "8f", 0.1534, 0.0297, 0.5181], ["C", "8f", 0.186, 0.1389, 0.5874], ["I", "8f", 0.1136, 0.4116, 0.9819]], "relaxed_in": "r²SCAN+rVV10", "starting_structure": "a measured one from the Crystallography Open Database"}, "ground_state": {"method": "r²SCAN+rVV10", "program": "dft", "energy_above_hull_meV_per_atom": 177, "magnetic_order": "none"}, "notes_on_the_results": {"notes": ["Without the coupling, neither edge is a threefold level that lies clear of the other bands, so no split-off energy is given."]}, "run_times": {"this_property": ["r²SCAN single point (50 atoms, 12 k-points): 15 s on 4 vCPUs (AMD EPYC).", "r²SCAN single point (50 atoms, 60 k-points): 17 s on 16 vCPUs (AMD EPYC).", "r²SCAN single point with band energies, 3 runs (50 atoms, 12 k-points): from 14 s (bands at 24 k-points) to 24 s (bands at 59 k-points) on 16 vCPUs (AMD EPYC), summing to 61 s.", "r²SCAN+SOC single point with band energies (50 atoms, 12 k-points, with a search for the band edges over many further k-points): 15 s on 16 vCPUs (AMD EPYC).", "Together these used 26 vCPU-minutes."]}}